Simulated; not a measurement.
{"formula": "In2VO5", "space_group": "Pna2_1", "property": "orbital make-up of the electronic states", "method": {"name": "r²SCAN+U (U = 1 eV on V), with Löwdin's projections of the states", "program": "our DFT code", "known_error": "In our tests on eleven compounds of Cr to Ni, VASP's U, which acts on other orbitals than our DFT code's, gave the d states 1 to 9 points more of the valence edge, in one made the lowest empty state another band's, and moved the d states' centre up by up to 0.4 eV and the anion's p down by up to 0.6 in the five where those were compared, while another choice of orbitals often changes a share by 10 to 60% of itself."}, "notes": ["Our DFT code projects the states on free atoms' orbitals, made orthogonal by Löwdin's method, and our own script averages over energy, so counts and shares are approximate.", "A shell's centre is the mean energy of the middle 80% of its filled states, over all its element's atoms, and its marks are the means around their 10% and 90% points. Its count includes its share of the bonds, so a formally empty shell has one too.", "What a shell has below the lowest energy that is counted, as in the 2s bands of N, O and F, is left out, so its count can be short.", "Energies are from the valence-band top, and states are counted down to −12 eV, or −17 for In 5s. A shell may have gaps between its marks, so its centre is a mean and needn't be a level. Weight in a distant band can pull a mark far out, and the centre too.", "The U lowers the filled states of the shell that it acts on and raises the empty ones, so these figures depend on its size.", "The shares of the highest filled and the lowest empty state are means over any states that are degenerate with them. Those within 0.3 eV can differ, since a flatter band nearby can outweigh that state.", "The rest of the states lies in shells that aren't named, such as most elements' outer s, or in no orbital, as between the atoms. Most metals' empty p shells aren't projected on, so their neighbours' counts and shares take in part of that weight.", "These states are calculated without spin–orbit coupling, which would split In 5p.", "The remaining notes are on the crystal's structure and ground state.", "r²SCAN+U can choose the wrong magnetic order, or give one to a crystal that really has none.", "A U can give moments to a compound with one d electron that really has none, as it does the metal SrVO₃, and VO₂, whose ions really pair.", "With a U, an order of the d orbitals can distort a crystal far more than it really does."], "caution": "The crystal's structure or ground state is in some doubt; see the notes after the results.", "values": {"filled_shells": {"In 5s": {"electrons_per_atom": 0.6, "centre_eV": -6.35, "lower_mark_eV": -7.1, "upper_mark_eV": -4.3}, "In 5p": {"electrons_per_atom": 0.7, "centre_eV": -4.7, "lower_mark_eV": -6.2, "upper_mark_eV": -2.9}, "V 3d": {"electrons_per_atom": 2.9, "centre_eV": -3.94, "lower_mark_eV": -6.7, "upper_mark_eV": -0.3}, "O 2p": {"electrons_per_atom": 4.9, "centre_eV": -4.02, "lower_mark_eV": -6.4, "upper_mark_eV": -2.2}}, "shares_within_0.3_eV_of_the_valence_band_top_percent": {"V 3d": 66, "O 2p": 30, "In 5p": 2, "In 5s": 1, "the rest": 2}, "shares_within_0.3_eV_of_the_conduction_band_bottom_percent": {"V 3d": 76, "O 2p": 16, "In 5s": 3, "In 5p": 2, "the rest": 3}, "shares_of_the_highest_filled_state_percent": {"V 3d": 63, "O 2p": 34, "In 5p": 1, "the rest": 2}, "shares_of_the_lowest_empty_state_percent": {"V 3d": 80, "O 2p": 14, "In 5p": 3, "In 5s": 2, "the rest": 2}, "other_spins_edge_below_the_valence_band_top_eV": 1.86, "other_spins_edge_above_the_conduction_band_bottom_eV": 0.14, "top_and_bottom_have_opposite_spins": false}, "structure": {"cell": {"a": 7.264, "b": 14.917, "c": 3.458}, "sites": [["In", "4a", 0.1, 0.0836, 0], ["In", "4a", 0.1711, 0.7398, 0.0025], ["V", "4a", 0.1078, 0.423, 0.9766], ["O", "4a", 0.0621, 0.1758, 0.5017], ["O", "4a", 0.0686, 0.4531, 0.4974], ["O", "4a", 0.1269, 0.6499, 0.4985], ["O", "4a", 0.1554, 0.9944, 0.4991], ["O", "4a", 0.2395, 0.3224, 0.0089]], "relaxed_in": "r²SCAN+U (U = 1 eV on V)", "starting_structure": "a measured one from the Crystallography Open Database"}, "ground_state": {"method": "r²SCAN+U", "program": "our DFT code", "energy_above_hull_meV_per_atom": 0, "magnetic_order": "ferromagnetic", "kind_of_order_is_decided_in_this_method": false}, "notes_on_the_results": {"notes": ["The remaining notes are on the crystal's structure and ground state.", "The crystal's relaxation began in space group Pnma with 32 atoms in the primitive cell, and didn't keep that symmetry.", "The magnetic order is undecided, since the lowest states are too close to rank with confidence.", "The gap depends on the order: in r²SCAN+U and on the same k-points, another state, with opposed spins and no net moment, has a gap that is 0.10 eV wider.", "The electrons with a U may settle in several states, and this is the lowest that a search found in this cell."]}, "run_times": {"this_property": ["Our DFT code, r²SCAN+U single point with density of states (32 atoms, 108 k-points, 512-point k-mesh for the density of states, spin-polarised): 3.2 min on 16 vCPUs (AMD EPYC)."]}}